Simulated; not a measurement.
{"material": "amorphous SiO₂/largely crystalline HfO₂ with an oxide layer of Sc, at 10.9×10¹⁴ cations/cm²", "family": "thinner and thicker dipole layers between amorphous silica and largely crystalline hafnia", "design": {"dopant": "Sc", "codopant": null, "share": 50, "cations": 12}, "added_cations_1e14_per_cm2": {"Sc": 10.88}, "method": "Learned potentials made this structure. NEP89 quenched the two films, and PET-MAD relaxed them, and then, with every mass set to 25 u, melted the middle of the stack at 5000 K, held it at 3200 K for 4.5 ps, cooled it to 1400 K in 9 ps and then to 100 K, and relaxed it. r²SCAN at 500 eV (PAW, Γ point, dipole correction) then relaxed it for up to 12 steps, towards 0.12 eV/Å. Atoms tagged 0 stayed where the potentials put them, and those tagged 2 moved as one body. The undoped stacks' and crystalline oxides' values were calculated beforehand in the DFT code, with the same PAW files. A threshold shift is the vacuum step of a blank, which is the same stack with a layer of HfO₂, less this stack's. The blank's layer has as many cations as this one. What HSE06 adds to the blank is taken from a blank with eight. No cell was tested for whether bonds still join the silica to the hafnia.", "check_against_measurements": "At this dose the method failed its check. With La, Al and Y, mean shifts from the blank were 0.37 V off, where predicting no shift gives 0.29, though the three came out in the measured order. From the stack with no layer, which wasn't the check's zero, they were 0.20 V off. The measured values were interpolated or scaled from other doses, and the other elements and quantities are unchecked at this one. Measured with Sc alone, in other stacks: −0.05 V for a whole film of its oxide, with fixed charge taken out (Adachi et al., ECS Transactions 11(4), 157, 2007).", "limits": "There is no silicon channel, gate metal or fixed charge, and the layer was put at the interface by hand. The potentials have no explicit long-range electrostatics. PET-MAD's energies favour large dipoles more than r²SCAN's do, so it probably exaggerates differences between layers. The slab's free faces can set its gap. The melt's height is fixed by an assumed volume for each oxide, which the added thickness mostly repeats.", "note": "This is one small glass. Its step scatters from glass to glass by 0.6 to 1.2 V, depending on the layer, so only the mean of many is a prediction. A state's shares are as the DFT code divides it among the atoms, and another division would give other shares.", "zero_of_the_shifts": "The blank only adds HfO₂ to HfO₂, which should shift nothing, yet its vacuum step lies 0.41 ± 0.05 V from that of the stack with no layer, for an unknown cause. So the zero of these shifts is unsure by about that much, and those from the blank were mostly more negative than the measured ones. This layer's mean shift is negative from the blank and positive from the stack with no layer, so the calculation doesn't show which way it moves a threshold.", "threshold_shift_of_all_cells_V": {"mean": -0.152, "standard_error": 0.078, "cells": 127, "mean_from_the_stack_with_no_layer": 0.263}, "r2SCAN": {"vacuum_step_hafnia_less_silica_eV": -2.067, "slab_gap_eV": 3.536, "highest_filled_state_shares": {"O": 0.94, "Si": 0.02, "Hf": 0.0, "Sc": 0.04}, "lowest_empty_state_shares": {"O": 0.4, "Si": 0.0, "Hf": 0.6, "Sc": 0.0}, "threshold_shift_V": 0.196, "largest_force_left_eV_per_angstrom": 0.311, "dopants": {"Sc": {"effective_coordination_number": 4.81, "oxygen_bond_angstrom": 2.079, "share_of_its_oxygens_on_Si": 0.51, "share_of_its_oxygens_on_Hf": 0.4}}, "Si_O_Si_bridges": 38, "oxygens_on_one_Si": 19, "O_O_bonds": 0}, "structure_from_the_learned_potentials": {"cell_angstrom": [10.5, 10.5, 30.0], "elements": "O Si Si O Si Si O O O O O O O O Si Si O Si O O Si O Si O O O O O O O O O Si Si Si Si O Si O O O O O O O O O Si Si Si O O Si O Si Si Si O O Si O Si O O O O O O O O Si O O O O Hf O Hf Hf O O Hf O O Hf O O O O O O O O O Hf O O O O Hf Hf O Hf Hf Hf O O Hf O Hf O O Hf Hf Hf O Hf O Hf Hf O Hf O O O O O O O O O O O O Hf O O Hf O O Hf Hf O O Sc Sc O Sc Sc Sc O O O Sc Sc O Sc O O O Sc O O O O O Sc Sc O O O O O Sc", "tags": "001111010100100111101010100001111000001110011111100001000101111000001001212112212111211222221112121212211222212222211212111111122121111222211212111111111111111111111111111111", "positions_angstrom": [[3.792, 8.636, 7.826], [7.759, 6.128, 6.093], [8.872, 0.951, 9.024], [5.194, 9.192, 12.61], [10.316, 8.835, 8.964], [1.953, 9.642, 11.158], [2.529, 9.743, 5.897], [4.076, 4.933, 9.988], [0.84, 8.974, 7.7], [9.691, 7.375, 9.096], [9.82, 1.981, 8.228], [0.315, 0.647, 6.208], [0.552, 9.339, 10.316], [5.934, 2.507, 5.802], [5.158, 8.145, 8.567], [7.045, 2.305, 16.054], [7.974, 3.756, 12.254], [3.178, 1.149, 9.27], [0.386, 2.566, 12.562], [5.305, 6.587, 8.185], [0.671, 7.41, 15.885], [7.894, 6.068, 7.704], [3.533, 3.83, 11.078], [7.062, 10.428, 5.757], [4.628, 3.634, 12.307], [6.581, 5.103, 5.645], [7.075, 1.338, 7.955], [5.059, 8.904, 5.519], [7.426, 7.683, 5.684], [5.238, 8.318, 10.148], [2.462, 8.374, 11.95], [6.282, 2.818, 10.109], [8.674, 5.063, 11.625], [0.003, 4.905, 6.232], [1.467, 10.311, 6.981], [2.9, 5.617, 6.026], [6.392, 8.9, 7.824], [5.436, 4.038, 6.11], [6.867, 0.878, 12.973], [7.227, 8.675, 14.433], [6.012, 0.278, 10.354], [0.161, 3.307, 6.078], [8.515, 2.015, 5.906], [7.82, 6.335, 12.044], [1.672, 0.359, 12.17], [10.212, 5.12, 12.154], [3.09, 2.46, 10.234], [0.775, 1.148, 13.245], [5.994, 1.512, 9.306], [7.073, 1.446, 6.336], [10.377, 5.223, 7.831], [4.625, 1.343, 8.534], [3.629, 8.592, 6.19], [8.784, 5.011, 9.969], [6.535, 8.962, 6.186], [9.963, 1.967, 6.608], [4.356, 5.309, 8.45], [3.468, 1.884, 16.681], [9.2, 5.596, 5.511], [0.867, 4.132, 12.667], [3.072, 10.293, 10.149], [5.952, 9.376, 11.17], [9.116, 9.925, 8.608], [1.372, 5.433, 5.558], [4.016, 4.548, 5.439], [2.956, 5.472, 7.651], [5.168, 4.098, 7.725], [2.117, 0.875, 8.055], [9.966, 0.265, 13.56], [3.246, 7.139, 5.618], [9.157, 5.873, 8.683], [8.632, 1.195, 10.54], [4.318, 7.499, 24.561], [0.782, 0.835, 17.083], [0.821, 10.313, 24.516], [6.065, 10.28, 20.465], [4.194, 9.32, 20.932], [0.82, 3.694, 23.026], [4.321, 8.945, 23.039], [4.633, 6.579, 13.415], [6.073, 5.108, 22.545], [2.75, 5.118, 20.394], [7.912, 9.166, 20.898], [4.06, 9.806, 15.001], [4.32, 3.693, 23.029], [0.839, 3.718, 16.972], [9.814, 6.607, 15.447], [6.072, 10.358, 22.555], [0.82, 5.059, 24.501], [7.818, 10.313, 24.516], [7.822, 5.06, 24.501], [2.571, 5.107, 22.546], [7.842, 3.84, 20.854], [9.61, 9.354, 18.88], [2.468, 0.217, 20.372], [7.818, 2.255, 24.557], [3.238, 4.392, 18.551], [7.818, 7.5, 24.56], [5.993, 3.896, 18.908], [6.069, 6.355, 24.131], [8.061, 7.875, 18.929], [4.318, 2.253, 24.559], [0.82, 8.947, 23.042], [0.616, 2.263, 18.403], [7.721, 2.765, 18.871], [2.571, 2.579, 22.744], [9.57, 7.832, 22.75], [7.82, 8.946, 23.04], [9.569, 10.359, 22.56], [6.04, 5.09, 20.49], [6.069, 7.832, 22.748], [2.57, 10.36, 22.557], [9.569, 6.354, 24.131], [9.568, 1.112, 24.14], [2.57, 6.355, 24.131], [0.914, 9.254, 20.777], [9.461, 5.208, 20.444], [0.82, 2.255, 24.556], [9.411, 0.148, 20.404], [6.07, 1.108, 24.138], [9.495, 3.94, 18.849], [0.871, 8.193, 18.801], [4.566, 6.417, 20.391], [4.705, 1.061, 19.743], [0.865, 4.375, 20.79], [2.486, 1.908, 19.162], [9.206, 1.326, 18.452], [9.569, 2.58, 22.746], [4.324, 10.311, 24.513], [8.235, 6.274, 17.613], [4.321, 5.059, 24.502], [6.756, 5.986, 14.768], [2.289, 6.925, 19.58], [7.555, 1.188, 20.258], [4.141, 7.991, 19.199], [9.571, 5.107, 22.544], [6.068, 2.58, 22.745], [7.819, 3.694, 23.027], [2.571, 7.833, 22.749], [4.297, 3.878, 20.966], [4.328, 2.558, 18.39], [2.57, 1.11, 24.139], [6.08, 8.728, 19.141], [0.82, 7.499, 24.56], [2.588, 0.228, 16.032], [7.868, 7.264, 15.791], [2.613, 9.451, 18.733], [3.032, 5.79, 17.066], [9.288, 10.356, 16.881], [6.06, 10.24, 14.431], [2.167, 4.378, 11.721], [7.948, 8.834, 17.113], [6.236, 1.942, 17.498], [2.153, 3.243, 15.488], [9.566, 4.897, 16.896], [8.173, 3.34, 16.729], [6.543, 7.315, 13.076], [6.146, 2.961, 14.892], [3.688, 4.594, 15.646], [1.947, 7.575, 14.946], [6.454, 2.662, 12.097], [1.106, 6.563, 17.267], [4.278, 7.185, 17.447], [1.251, 4.361, 14.208], [0.561, 1.269, 20.385], [7.596, 6.34, 20.282], [3.448, 8.155, 13.619], [8.498, 0.06, 12.242], [9.979, 6.934, 19.598], [1.745, 1.398, 14.563], [7.473, 8.976, 11.549], [0.346, 8.824, 16.679], [7.698, 0.843, 15.709], [5.187, 4.814, 14.319]]}, "structure_after_r2SCAN": {"cell_angstrom": [10.5, 10.5, 30.0], "elements": "O Si Si O Si Si O O O O O O O O Si Si O Si O O Si O Si O O O O O O O O O Si Si Si Si O Si O O O O O O O O O Si Si Si O O Si O Si Si Si O O Si O Si O O O O O O O O Si O O O O Hf O Hf Hf O O Hf O O Hf O O O O O O O O O Hf O O O O Hf Hf O Hf Hf Hf O O Hf O Hf O O Hf Hf Hf O Hf O Hf Hf O Hf O O O O O O O O O O O O Hf O O Hf O O Hf Hf O O Sc Sc O Sc Sc Sc O O O Sc Sc O Sc O O O Sc O O O O O Sc Sc O O O O O Sc", "tags": "001111010100100111101010100001111000001110011111100001000101111000001001212112212111211222221112121212211222212222211212111111122121111222211212111111111111111111111111111111", "positions_angstrom": [[3.792, 8.636, 7.826], [7.759, 6.128, 6.093], [8.995, 0.934, 9.124], [5.314, 9.4, 12.53], [10.311, 8.809, 8.946], [1.833, 9.808, 11.169], [2.529, 9.743, 5.897], [4.051, 5.016, 9.992], [0.84, 8.974, 7.7], [9.67, 7.364, 9.113], [9.82, 1.981, 8.228], [0.315, 0.647, 6.208], [0.572, 9.245, 10.293], [5.934, 2.507, 5.802], [5.158, 8.145, 8.567], [7.227, 2.69, 15.669], [7.949, 3.878, 12.239], [3.171, 1.211, 9.256], [0.25, 2.813, 12.713], [5.305, 6.587, 8.185], [0.922, 7.755, 15.555], [7.894, 6.068, 7.704], [3.481, 3.904, 11.039], [7.062, 10.428, 5.757], [4.592, 3.716, 12.243], [6.581, 5.103, 5.645], [7.075, 1.338, 7.955], [5.059, 8.904, 5.519], [7.426, 7.683, 5.684], [5.224, 8.432, 10.136], [2.386, 8.717, 12.165], [6.306, 2.936, 10.049], [8.638, 5.118, 11.502], [0.003, 4.905, 6.232], [1.467, 10.311, 6.981], [2.9, 5.617, 6.026], [6.392, 8.9, 7.824], [5.436, 4.038, 6.11], [6.998, 0.97, 12.848], [7.612, 9.053, 13.97], [6.041, 0.443, 10.333], [0.161, 3.307, 6.078], [8.515, 2.015, 5.906], [7.708, 6.398, 11.663], [1.16, 0.556, 11.949], [10.142, 5.321, 12.095], [3.068, 2.556, 10.169], [0.746, 1.383, 13.272], [6.013, 1.631, 9.24], [7.073, 1.446, 6.336], [10.377, 5.223, 7.831], [4.625, 1.343, 8.534], [3.629, 8.592, 6.19], [8.837, 4.892, 9.891], [6.535, 8.962, 6.186], [9.963, 1.967, 6.608], [4.356, 5.309, 8.45], [3.672, 2.205, 16.375], [9.2, 5.596, 5.511], [0.8, 4.354, 12.642], [3.023, 10.435, 10.247], [6.01, 9.527, 11.056], [9.137, 9.927, 8.619], [1.372, 5.433, 5.558], [4.016, 4.548, 5.439], [2.956, 5.472, 7.651], [5.168, 4.098, 7.725], [2.117, 0.875, 8.055], [10.026, 0.536, 13.957], [3.246, 7.139, 5.618], [9.157, 5.873, 8.683], [8.782, 1.158, 10.64], [4.51, 8.049, 24.037], [0.953, 1.325, 16.737], [1.013, 10.863, 23.992], [6.246, 10.791, 19.938], [4.39, 9.819, 20.407], [1.012, 4.243, 22.502], [4.513, 9.495, 22.515], [4.804, 6.804, 13.147], [6.265, 5.658, 22.02], [2.941, 5.666, 19.869], [8.107, 9.686, 20.368], [4.258, 10.01, 14.929], [4.512, 4.242, 22.504], [1.159, 4.154, 16.637], [10.09, 7.085, 14.932], [6.264, 10.908, 22.03], [1.012, 5.608, 23.977], [8.01, 10.862, 23.992], [8.014, 5.609, 23.977], [2.763, 5.657, 22.021], [8.031, 4.372, 20.34], [9.832, 9.866, 18.333], [2.706, 0.752, 19.878], [8.01, 2.805, 24.033], [3.413, 4.932, 18.076], [8.01, 8.049, 24.036], [6.192, 4.452, 18.387], [6.261, 6.904, 23.607], [8.296, 8.387, 18.435], [4.51, 2.803, 24.035], [1.012, 9.496, 22.517], [0.769, 2.776, 18.056], [7.911, 3.274, 18.402], [2.763, 3.128, 22.22], [9.762, 8.382, 22.226], [8.012, 9.496, 22.516], [9.761, 10.908, 22.036], [6.232, 5.624, 19.97], [6.261, 8.382, 22.224], [2.762, 10.909, 22.033], [9.761, 6.903, 23.607], [9.76, 1.661, 23.616], [2.762, 6.904, 23.607], [1.149, 9.774, 20.259], [9.65, 5.736, 19.917], [1.012, 2.805, 24.032], [9.579, 0.664, 19.864], [6.262, 1.657, 23.614], [9.715, 4.424, 18.353], [1.076, 8.711, 18.389], [4.779, 6.952, 19.853], [4.855, 1.594, 19.328], [1.052, 4.893, 20.274], [2.664, 2.494, 18.791], [9.382, 1.831, 18.033], [9.761, 3.13, 22.222], [4.516, 10.861, 23.989], [8.604, 6.719, 17.18], [4.513, 5.608, 23.978], [6.976, 6.34, 14.475], [2.504, 7.511, 19.155], [7.714, 1.711, 19.797], [4.361, 8.492, 18.632], [9.763, 5.657, 22.02], [6.26, 3.129, 22.221], [8.011, 4.244, 22.503], [2.763, 8.383, 22.225], [4.492, 4.413, 20.448], [4.504, 3.11, 17.984], [2.762, 1.659, 23.615], [6.284, 9.261, 18.585], [1.012, 8.049, 24.036], [2.761, 0.468, 15.951], [8.168, 7.628, 15.374], [2.847, 10.017, 18.157], [3.124, 6.229, 16.469], [9.562, 10.837, 16.245], [6.231, 10.454, 14.363], [2.096, 4.43, 11.666], [8.214, 9.254, 16.587], [6.413, 2.425, 17.116], [2.4, 3.468, 15.162], [9.911, 5.294, 16.381], [8.394, 3.732, 16.24], [6.691, 7.534, 12.784], [6.302, 3.216, 14.466], [3.916, 4.83, 15.312], [2.361, 7.527, 14.878], [6.462, 2.738, 12.051], [1.096, 6.916, 16.986], [4.427, 7.57, 16.949], [1.224, 4.703, 14.144], [0.746, 1.756, 19.967], [7.78, 6.862, 19.753], [3.7, 8.41, 13.537], [8.584, -0.035, 12.388], [10.171, 7.527, 19.262], [2.018, 1.576, 14.284], [7.533, 9.081, 11.332], [0.813, 9.28, 16.166], [7.791, 1.181, 15.423], [5.393, 5.079, 14.0]]}, "run_times": ["melt and quench of 2 cells with the learned potential PET-MAD, 64 runs (174 atoms): 2,165 to 7,647 s each on 4 vCPUs (AMD EPYC, Intel Xeon).", "r²SCAN relaxation, 128 runs (174 atoms): 92 to 1,336 s each on 16 vCPUs (AMD EPYC, Intel Xeon).", "HSE06 single point, 4 runs (174 atoms): 486 to 856 s each on 16 vCPUs (AMD EPYC, Intel Xeon)."]}